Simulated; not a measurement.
{"formula": "Sr2Ca2P2O", "space_group": "I4/mmm", "property": "phonon spectrum", "method": {"name": "harmonic phonons by finite displacements in r²SCAN", "program": "The DFT code for the forces and phonopy 4.13 for the interpolation, with our own scripts for the force constants and sums", "known_error": "In our tests of r²SCAN on insulators without moments, the highest optical frequency at Γ, without any longitudinal shift, was typically 1.3% from the measured one (91 crystals) and the entropy at 298 K 1.2% (62), with nine in ten within about 6 and 4%, but one soft polar mode was 30% too low."}, "notes": ["The force constants are from frozen waves at 10 distinct wavevectors, on a superlattice that is at least 12 Å across.", "The LO–TO splitting is from Born charges and ε∞ found by perturbation theory with r²SCAN.", "The optical frequencies at Γ are without the shift of the longitudinal modes.", "The sums over the modes are given whether or not the crystal survives to each temperature, and leave out anharmonicity and thermal expansion.", "An instability between the calculated wavevectors could be missed, as could a weak one to a uniform strain.", "The Debye temperature is that of a Debye spectrum with the same mean frequency, and can lie far from the usual one, which rests on the sound waves.", "The dispersion's lines are in the reciprocal axes of the conventional cell, and run from Γ up to the wave that doubles the primitive cell. A point with * is interpolated, which is least sure for the lowest branches, and can make a real mode imaginary. At ζ = 0 the longitudinal modes have their shift for that direction.", "Wavevectors q are in the reciprocal axes of the conventional cell.", "The remaining notes are on the crystal's structure and ground state.", "The gap in r²SCAN is typically 20 to 30% too narrow, by our tests."], "structure": {"cell": {"a": 4.56, "c": 15.808}, "sites": [["Sr", "4e", 0, 0, 0.1716], ["Ca", "4c", 0, 0.5, 0], ["P", "4e", 0, 0, 0.369], ["O", "2a", 0, 0, 0]], "relaxed_in": "r²SCAN", "starting_structure": "a calculated one, made by putting other elements into a structure from the Materials Project or the Crystallography Open Database and relaxing it with the learned potential PET-OMat"}, "values": {"has_imaginary_modes": false, "highest_frequency_cm-1": 477, "optical_frequencies_at_gamma_cm-1": [99, 99, 102, 102, 137, 141, 149, 168, 168, 172, 172, 213, 256, 256, 257, 301, 412, 412], "highest_longitudinal_frequency_at_gamma_cm-1": 456, "frequencies_at_zone_boundary_cm-1": {"q = (1/2, 1/2, 0)": [53, 60, 85, 93, 116, 117, 120, 169, 172, 191, 196, 196, 202, 205, 224, 225, 246, 266, 379, 461, 462], "q = (0, 0, 1)": [59, 59, 71, 71, 105, 111, 111, 116, 137, 164, 164, 164, 175, 175, 228, 256, 256, 281, 357, 412, 412], "q = (1/2, 0, 1/2)": [78, 81, 88, 89, 120, 125, 142, 155, 170, 185, 187, 187, 202, 207, 220, 224, 233, 272, 325, 415, 477]}, "dispersion_cm-1": {"(ζ, 0, 0)": {"ζ = 0": [0, 0, 0, 99, 99, 102, 108, 137, 141, 149, 168, 168, 172, 213, 245, 256, 257, 271, 301, 412, 456], "ζ = 1/4*": [56, 61, 88, 90, 96, 123, 127, 141, 150, 156, 172, 179, 190, 213, 239, 242, 260, 283, 289, 413, 469], "ζ = 1/2": [75, 81, 88, 100, 106, 135, 141, 155, 170, 181, 185, 194, 195, 215, 218, 220, 235, 272, 325, 415, 477], "ζ = 3/4*": [59, 75, 81, 91, 121, 122, 126, 136, 150, 158, 166, 181, 194, 203, 220, 243, 255, 288, 311, 413, 458], "ζ = 1": [59, 59, 71, 71, 105, 111, 111, 116, 137, 164, 164, 164, 175, 175, 228, 256, 256, 281, 357, 412, 412]}, "(ζ, ζ, 0)": {"ζ = 0": [0, 0, 0, 99, 99, 102, 108, 137, 141, 149, 168, 168, 172, 213, 245, 256, 257, 271, 301, 412, 456], "ζ = 1/8*": [42, 47, 69, 94, 97, 104, 124, 144, 146, 148, 174, 175, 180, 212, 241, 254, 257, 277, 291, 417, 462], "ζ = 1/4": [74, 75, 90, 95, 97, 104, 131, 154, 158, 179, 187, 190, 190, 206, 231, 246, 256, 271, 309, 433, 469], "ζ = 3/8*": [68, 78, 83, 93, 108, 109, 125, 169, 171, 185, 188, 198, 200, 207, 227, 233, 254, 260, 354, 453, 467], "ζ = 1/2": [53, 60, 85, 93, 116, 117, 120, 169, 172, 191, 196, 196, 202, 205, 224, 225, 246, 266, 379, 461, 462]}, "(0, 0, ζ)": {"ζ = 0": [0, 0, 0, 99, 99, 102, 102, 137, 141, 168, 168, 172, 172, 174, 256, 256, 257, 263, 357, 412, 412], "ζ = 1/4*": [18, 18, 31, 94, 94, 105, 105, 137, 140, 167, 167, 173, 173, 173, 249, 256, 256, 269, 357, 412, 412], "ζ = 1/2": [35, 35, 61, 87, 87, 109, 109, 136, 137, 165, 165, 169, 174, 174, 239, 256, 256, 275, 357, 412, 412], "ζ = 3/4*": [50, 50, 78, 78, 87, 111, 111, 127, 137, 164, 164, 166, 175, 175, 231, 256, 256, 279, 357, 412, 412], "ζ = 1": [59, 59, 71, 71, 105, 111, 111, 116, 137, 164, 164, 164, 175, 175, 228, 256, 256, 281, 357, 412, 412]}}, "density_of_states": {"bin_width_cm-1": 25, "percent_of_modes": [0, 1, 6, 12, 9, 9, 9, 15, 8, 9, 6, 3, 2, 1, 1, 0, 3, 2, 5, 0]}, "mean_frequency_cm-1": 197, "mean_frequency_by_element_cm-1": {"Sr": 106, "Ca": 205, "P": 200, "O": 355}, "debye_temperature_of_the_mean_frequency_K": 378, "widest_gap_cm-1": 33, "branch_groups": [{"branches": 19, "range_cm-1": [0, 379], "kinetic_energy_percent": {"Sr": 32, "P": 31, "Ca": 30}}, {"branches": 2, "range_cm-1": [412, 477], "kinetic_energy_percent": {"O": 85, "Ca": 13}}], "zero_point_energy_meV_per_atom": 36.6, "vibrational_free_energy_meV_per_atom": {"50 K": 36, "100 K": 33, "200 K": 16, "298 K": -11, "600 K": -136, "1000 K": -361}, "vibrational_entropy_J_per_K_mol_atoms": {"50 K": 2.8, "100 K": 9.8, "200 K": 22.1, "298 K": 30.9, "600 K": 47.5, "1000 K": 60.0}, "isochoric_heat_capacity_J_per_K_mol_atoms": {"50 K": 6.2, "100 K": 14.2, "200 K": 20.7, "298 K": 22.8, "600 K": 24.4, "1000 K": 24.7}, "isochoric_specific_heat_at_298_K_J_per_g_K": 0.479, "mean_on_site_force_constant_N_per_m": {"Sr": 67, "Ca": 118, "P": 76, "O": 131}, "rms_displacement_along_one_axis_at_298_K_Å": {"Sr": 0.102, "Ca": 0.095, "P": 0.09, "O": 0.089}, "rms_displacement_along_one_axis_at_0_K_Å": {"Sr": 0.045, "Ca": 0.051, "P": 0.054, "O": 0.06}, "rms_displacement_by_axis_at_298_K_Å": {"Sr": {"c": 0.087, "perpendicular to c": 0.108}, "Ca": {"c": 0.108, "perpendicular to c": 0.088}, "P": {"c": 0.085, "perpendicular to c": 0.092}, "O": {"c": 0.114, "perpendicular to c": 0.073}}}, "ground_state": {"method": "r²SCAN", "program": "dft", "energy_above_hull_meV_per_atom": 0, "magnetic_order": "none"}, "notes_on_the_results": {"notes": ["The zone's boundary is listed only where a wave doubles the cell. The softest mode there has 100% of its kinetic energy on Ca, and moves the atoms mostly perpendicular to c. Ca moves furthest."]}, "run_times": {"this_property": ["r²SCAN single point, 9 runs (7 atoms, 256 k-points): 16 to 36 s each on 4 vCPUs (AMD EPYC), summing to 4.7 min.", "r²SCAN single point, 40 runs: from 13 s (14 atoms, 128 k-points) to 57 s (28 atoms, 64 k-points) on 16 vCPUs, summing to 20 min.", "r²SCAN DFPT permittivity and Born charges with their ground state (7 atoms, 100 k-points, further k-points of its own for the field's response): 36 s on 4 vCPUs (AMD EPYC).", "phonopy, phonon spectrum and thermal properties from given force constants (7 atoms): 3 s on 4 vCPUs (AMD EPYC).", "phonopy, phonon density of states from given force constants (7 atoms): 2 s on 4 vCPUs (AMD EPYC).", "phonopy, phonon dispersion from given force constants (7 atoms): 2 s on 4 vCPUs (AMD EPYC).", "Together these used 5.7 vCPU-hours."]}}